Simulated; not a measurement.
{"property": "XPS core-level shifts at a defect", "host": "zinc-blende InP", "formula": "InP", "space_group": "F-43m", "defect": "Hf on a site of In", "symbol": "Hf_In(+1)", "charge": 1, "series": ["Core-level shifts of the host's atoms around a guest on a site of In in zinc-blende InP"], "method": "Every value is calculated by DFT, and not measured, in the plane-wave PAW program VASP 6.6.1. The cell has 216 sites, on a lattice from r²SCAN in our DFT code, with one mean-value k-point, a cutoff of 320 eV and the PAW files Hf_sv_GW, In and P_GW. The In that gets a hole has In_d instead, whose d shell is in the valence, both with the hole and without, but not in the relaxation or the table of atoms. The start is the lowest state of this charge in an earlier search of many sites, shapes and spins, in r²SCAN and HSE06. Its relaxation is in the meta-GGA r²SCAN, as a closed shell. That state's bonds, charges and core levels are used to choose at most three atoms, within 5.5 Å of the defect. On that structure, r²SCAN, the screened hybrid HSE06 and the GGA PBEsol give each one's binding energy as the difference of two total energies (ΔSCF), without and with a whole core hole. Its electron leaves the cell, the valence electrons relax, and the atoms and the other core electrons are held. The hole has no spin, and there is no spin–orbit coupling. Such an energy holds a constant of the PAW file, so only its shift is given, from a reference in the same supercell. Our own code aligns each cell with the perfect one by its far atoms' core levels, and takes out the potential of a charged defect's images, as Kumagai and Oba's point charges (Phys. Rev. B 89, 195205) in the crystal's calculated static permittivity. Bader charges are from critic2, with the smooth valence density summed in the whole density's basins, so they can differ from all-electron ones. The warm-ups start from neutral atoms' density, which in a charged cell draws a harmless warning from VASP's mixer (BRMIX).", "definitions": "A positive shift is to a higher binding energy. It's that between two peaks of one sample, with one Fermi level, in the limit of few defects. A defect that moves the Fermi level also moves all the peaks together, which isn't counted. A charged defect's own potential is counted, with no screening by free carriers or by a nearby defect of the other sign. The initial-state part is from the Kohn–Sham core level in the ground state, and the screening part is the rest, which is negative where the electrons screen the hole better than at the reference. The final state is the one that an SCF with a closed shell reached, and there are no satellites, widths or intensities. Few atoms lie beside a dilute defect, so a shift doesn't show that its peak could be seen. A small v is a vacancy.", "lab_check": "This method missed its lab check, whose mark was a mean miss of 25%. On 36 shifts of a host's atom with one or two known bonds changed, r²SCAN's mean miss was 0.63 eV, or 56% of the measured shifts' mean size (59% in HSE06 and 52% in PBEsol). Of the 34 that were measured at 0.3 eV or more, it gave 33 the right sign and 1 almost no shift, but it gave the smaller shift of Si–H in silicon the wrong sign. All are lines of O, C, Si, Ge or As, so no metal's line was checked, and none was measured at a lone defect in a bulk crystal. They are of the same bond at a surface, at an interface or in a film, where its strain, screening and charge differ. Our shift was too large in 13 of the 14 where our defect was charged (mostly O–H), and too small in 15 of the 22 where it was neutral. On 6 shifts between two forms of a guest, mostly in heavily doped or implanted samples, r²SCAN's mean miss was 2.55 eV (89%), with every sign right. Most of that miss is from two shifts in SiO₂ between forms of opposite charge, which it made about 2.5 times too large.", "known_error": "In our tests in r²SCAN, a cell about twice as large moved 35 shifts at 16 charged defects by a mean 0.02 eV (1.5% of their mean size) and at most 0.08, and 12 shifts at 6 neutral ones by a mean 0.04 eV (6%) and at most 0.15, at a deep defect in silicon. A cutoff of 600 eV with harder PAW files for the light elements moved 20 shifts by a mean 0.01 eV (0.7%). Like atoms' core levels in the perfect cells differ by up to 0.04 eV, and mostly by under 0.01, so a shift of under 0.1 eV means little. Searching 47 defects again, with three times the random moves, found a state that was over 0.1 eV lower at 5 of their 154 stable charges (3%), all in oxides.", "notes": ["Hf's own line isn't given, as this defect is the reference for Hf's other forms in this crystal.", "With one k-point, atoms that should be alike beside a deep defect in silicon can differ in their places and shifts, and the most shifted of them is the one given. This host's narrow gap probably gives it the same error.", "In our tests on a few gas molecules, the frozen core of this PAW file for P made P 2p shifts about 8% larger than all-electron ΔSCF's in PySCF."], "lines": [{"line": "P 2p", "atom": "P2", "which": "the P whose bonds the defect changes most, or one of several such, which is on or near a site of its own, 2.5 Å from the nearest part of the defect", "neighbours_in_r²SCAN": "1 Hf at 2.50 Å and 3 In at 2.60 to 2.61 Å", "Bader_charge_in_r²SCAN_e": -1.04, "against": "the line of P in the perfect crystal", "shift_eV": {"r²SCAN": 0.23, "HSE06": 0.23, "PBEsol": 0.19}, "agreement_between_methods": "The three methods agree on the sign. They span 0.04 eV, or 18% of their mean size.", "parts_in_r²SCAN_eV": {"initial_state": 0.12, "screening": 0.11}, "alignment_and_images_included_in_r²SCAN_eV": 0.18, "reference_sites_in_r²SCAN": [{"neighbours": "4 In at 2.56 Å", "Bader_charge_e": -0.82}]}, {"line": "In 3d", "atom": "In8", "which": "of the In at and around the defect, the one with the largest initial-state shift, which is on or near a site of its own, 4.2 Å from the nearest part of the defect", "neighbours_in_r²SCAN": "4 P at 2.55 to 2.60 Å", "Bader_charge_in_r²SCAN_e": 0.83, "against": "the line of In in the perfect crystal", "shift_eV": {"r²SCAN": 0.29, "HSE06": 0.3, "PBEsol": 0.27}, "agreement_between_methods": "The three methods agree on the sign. They span 0.03 eV, or 10% of their mean size.", "parts_in_r²SCAN_eV": {"initial_state": 0.3, "screening": -0.01}, "alignment_and_images_included_in_r²SCAN_eV": 0.18, "reference_sites_in_r²SCAN": [{"neighbours": "4 P at 2.56 Å", "Bader_charge_e": 0.82}]}], "structure_in_r²SCAN": {"shape": "One Hf lies on a 4-fold site of In, with 4 P at 2.50 Å.", "largest_force_eV_per_Å": 0.02, "nearest_and_most_shifted_atoms": {"columns": "atom, x, y and z (Å from the defect's middle), Bader charge (e), and initial-state shift (eV; In 3d and P 2p) from its own site in the perfect crystal, or for one of the defect's own atoms from its reference. The initial-state shifts of In are rough here, with the d shell frozen, which has moved them by up to 0.6 eV, or more than their size", "rows": ["Hf1 0.000 0.000 0.000 +1.83 –", "P2 -1.445 1.445 -1.445 -1.04 +0.12", "P3 -1.452 -1.443 1.442 -1.04 +0.13", "P4 1.443 1.453 1.442 -1.04 +0.13", "P5 1.442 -1.442 -1.453 -1.04 +0.13", "In6 0.014 -2.963 2.963 +0.83 +0.33", "In7 2.963 -0.014 2.963 +0.83 +0.33", "In8 2.963 -2.963 0.014 +0.83 +0.33", "In9 -2.972 0.023 2.963 +0.83 +0.33", "In10 -0.023 2.972 2.963 +0.83 +0.33", "In11 2.963 2.972 -0.024 +0.83 +0.33", "In12 -0.023 -2.963 -2.972 +0.83 +0.33", "In13 -2.972 -2.964 -0.024 +0.83 +0.33", "In14 2.964 0.023 -2.972 +0.83 +0.33", "In15 -2.971 2.971 0.014 +0.83 +0.33", "In16 0.014 2.971 -2.971 +0.83 +0.33", "In17 -2.971 -0.014 -2.971 +0.83 +0.33"]}, "primitive_cell_Å": ["2.9534 -2.9534 0.0000", "-2.9534 0.0000 -2.9533", "2.9534 2.9534 0.0000"], "supercell_matrix": [[-3, -6, -3], [-3, 0, 3], [-3, 0, -3]], "nearest_image_Å": 17.7}, "run_times": ["r²SCAN relaxation in VASP, with core levels and a triplet's single point (216 atoms): 1,555 s on 16 vCPUs (Intel Xeon).", "r²SCAN relaxation of the perfect cell in VASP, with core levels (216 atoms): 286 s on 16 vCPUs (Intel Xeon).", "r²SCAN single point in VASP, and its Bader charges in critic2, 2 runs (216 atoms): 390 to 446 s each on 16 vCPUs (AMD EPYC).", "r²SCAN single points without a core hole and with each, in VASP, from a semilocal warm-up, 4 runs (216 atoms): 655 to 2,187 s each on 16 vCPUs (AMD EPYC, Intel Xeon).", "HSE06 single point without a core hole, in VASP, from a semilocal warm-up, 4 runs (216 atoms): 2,005 to 3,299 s each on 16 vCPUs (AMD EPYC).", "HSE06 single point with a core hole, in VASP, from a semilocal warm-up, 4 runs (216 atoms): 1,953 to 2,738 s each on 16 vCPUs (AMD EPYC).", "PBEsol single points without a core hole and with each, in VASP, from a semilocal warm-up, 4 runs (216 atoms): 291 to 674 s each on 16 vCPUs (AMD EPYC).", "PBEsol single point without a core hole, in VASP, from a semilocal warm-up (216 atoms): 126 s on 16 vCPUs (Intel Xeon)."]}